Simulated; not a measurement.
{"formula": "C8H10N4NiO6S2", "space_group": "P-1", "property": "phonon spectrum", "method": {"name": "harmonic phonons by finite displacements in r²SCAN+rVV10", "program": "The DFT code for the forces and phonopy 4.13 for the interpolation, with our own scripts for the force constants and sums", "known_error": "In our tests of r²SCAN on magnetic insulators, mostly with a U, the highest optical frequency at Γ, without any longitudinal shift, was typically 1% from the measured one and at worst 35% (17 crystals), and the entropy, which lacks the spins' part, up to 22% too low (4)."}, "notes": ["The force constants are from frozen waves at 8 distinct wavevectors, on a superlattice that is at least 13 Å across.", "The LO–TO splitting is from Born charges and ε∞ found by perturbation theory with PBEsol+U, on the crystal as relaxed in PBEsol+U, with a U of 6.2 eV on Ni, so the longitudinal modes and the highest frequency are less sure than the rest.", "The optical frequencies at Γ are without the shift of the longitudinal modes.", "The sums over the modes are given whether or not the crystal survives to each temperature, and leave out anharmonicity, thermal expansion and the spins' part.", "An instability between the calculated wavevectors could be missed, as could a weak one to a uniform strain.", "The Debye temperature is that of a Debye spectrum with the same mean frequency, and can lie far from the usual one, which rests on the sound waves.", "The dispersion's lines are in the reciprocal axes of the conventional cell, and run from Γ up to the wave that doubles the primitive cell. A point with * is interpolated, which is least sure for the lowest branches, and can make a real mode imaginary. At ζ = 0 the longitudinal modes have their shift for that direction. Only the lowest and the highest modes are listed, and … stands for the rest.", "Wavevectors q are in the reciprocal axes of the conventional cell.", "The remaining notes are on the crystal's structure and ground state.", "Without a U, the gap in r²SCAN+rVV10 of a compound with moments on an open d shell can be several times too narrow.", "r²SCAN+rVV10 can choose the wrong magnetic order, or give one to a crystal that really has none."], "caution": "Some of these results are doubtful; see the notes after them.", "structure": {"cell": {"a": 6.906, "b": 6.887, "c": 7.143, "alpha": 91.32, "beta": 104.16, "gamma": 114.19}, "sites": [["Ni", "1a", 0, 0, 0], ["C", "2i", 0.1091, 0.8006, 0.6556], ["C", "2i", 0.1833, 0.6509, 0.7294], ["C", "2i", 0.2609, 0.8027, 0.3833], ["C", "2i", 0.3102, 0.5899, 0.6379], ["O", "2i", -0.0042, 0.1174, 0.2715], ["O", "2i", 0.2321, 0.2917, 0.9896], ["O", "2i", 0.399, 0.4653, 0.7], ["N", "2i", 0.149, 0.8665, 0.4812], ["N", "2i", 0.3447, 0.6698, 0.467], ["H", "2i", 0.0884, 0.9709, 0.4149], ["H", "2i", 0.1536, 0.5911, 0.8627], ["H", "2i", 0.2924, 0.3328, 0.8773], ["H", "2i", 0.3548, 0.3644, 0.1065], ["H", "2i", 0.4379, 0.6214, 0.4007], ["S", "2i", 0.2991, 0.888, 0.1699]], "relaxed_in": "r²SCAN+rVV10", "starting_structure": "a measured one from the Crystallography Open Database"}, "values": {"has_imaginary_modes": false, "highest_frequency_cm-1": 3553, "optical_frequencies_at_gamma_cm-1": [102, 108, 123, 125, 136, 136, 142, 146, 153, 157, 167, 178, 182, 195, 212, 213, 229, 245, 246, 254, 264, 272, 316, 325, 395, 429, 441, 452, 474, 503, 517, 549, 576, 577, 616, 620, 626, 634, 639, 647, 693, 724, 725, 738, 740, 760, 780, 810, 830, 831, 878, 913, 916, 948, 963, 966, 1016, 1016, 1027, 1035, 1215, 1227, 1265, 1265, 1309, 1311, 1386, 1411, 1442, 1447, 1505, 1508, 1579, 1585, 1613, 1637, 1640, 1649, 1676, 1700, 2955, 2992, 3128, 3143, 3235, 3236, 3283, 3291, 3512, 3526], "highest_longitudinal_frequency_at_gamma_cm-1": 3553, "frequencies_at_zone_boundary_cm-1": {"q = (1/2, 1/2, 0)": [40, 55, 59, 84, 105, 120, 127, 133, 135, 137, 139, 157, 158, 183, 187, 189, 197, 206, 214, 231, 239, 242, 248, 256, 272, 323, 334, 382, 430, 446, 453, 471, 506, 519, 551, 576, 581, 617, 620, 626, 632, 636, 650, 698, 721, 728, 737, 742, 767, 786, 817, 830, 832, 894, 901, 901, 962, 963, 966, 1017, 1020, 1032, 1034, 1214, 1231, 1264, 1270, 1308, 1318, 1389, 1408, 1445, 1447, 1500, 1517, 1580, 1580, 1620, 1640, 1660, 1671, 1682, 1699, 2957, 3007, 3130, 3161, 3235, 3236, 3286, 3294, 3515, 3530], "q = (1/2, 0, 0)": [53, 68, 81, 82, 89, 102, 112, 133, 133, 141, 149, 164, 171, 173, 181, 186, 198, 208, 210, 236, 237, 244, 255, 266, 268, 321, 331, 390, 427, 436, 455, 481, 484, 543, 543, 575, 580, 620, 621, 630, 632, 637, 644, 703, 720, 729, 737, 740, 756, 785, 805, 833, 835, 887, 898, 920, 960, 962, 968, 1015, 1017, 1030, 1032, 1214, 1229, 1267, 1267, 1311, 1316, 1392, 1405, 1435, 1459, 1504, 1511, 1569, 1591, 1618, 1650, 1651, 1662, 1670, 1698, 2955, 3006, 3129, 3155, 3235, 3236, 3281, 3296, 3511, 3540], "q = (0, 1/2, 1/2)": [55, 66, 78, 89, 109, 111, 126, 132, 133, 141, 144, 153, 162, 165, 185, 185, 204, 204, 214, 234, 240, 253, 256, 257, 262, 327, 336, 383, 423, 434, 450, 483, 488, 534, 542, 572, 586, 619, 624, 626, 631, 637, 646, 700, 716, 733, 737, 744, 758, 794, 807, 830, 834, 884, 899, 929, 948, 961, 970, 1014, 1016, 1032, 1033, 1225, 1230, 1266, 1270, 1309, 1316, 1394, 1409, 1440, 1451, 1508, 1509, 1577, 1591, 1628, 1635, 1642, 1673, 1676, 1698, 2956, 3003, 3126, 3149, 3235, 3236, 3280, 3302, 3510, 3532], "q = (0, 0, 1/2)": [57, 59, 72, 74, 97, 111, 124, 133, 137, 149, 152, 163, 166, 171, 175, 194, 200, 204, 224, 232, 239, 245, 253, 254, 268, 309, 334, 394, 427, 430, 454, 476, 509, 523, 542, 574, 582, 620, 621, 626, 629, 640, 646, 698, 716, 728, 739, 745, 764, 780, 809, 830, 833, 880, 912, 916, 949, 965, 966, 1015, 1015, 1030, 1036, 1228, 1236, 1265, 1266, 1310, 1311, 1385, 1424, 1446, 1447, 1507, 1510, 1585, 1586, 1618, 1633, 1642, 1670, 1674, 1700, 2956, 2992, 3126, 3150, 3235, 3236, 3285, 3298, 3513, 3539], "q = (1/2, 1/2, 1/2)": [61, 68, 83, 86, 94, 108, 120, 124, 140, 140, 152, 154, 159, 170, 172, 189, 190, 207, 220, 231, 240, 248, 258, 258, 273, 324, 335, 387, 427, 428, 451, 477, 500, 524, 544, 578, 580, 618, 621, 624, 633, 635, 650, 693, 724, 727, 737, 744, 764, 786, 815, 829, 833, 895, 900, 901, 962, 965, 966, 1016, 1017, 1034, 1035, 1220, 1231, 1264, 1271, 1314, 1315, 1389, 1412, 1442, 1453, 1500, 1519, 1581, 1584, 1620, 1640, 1652, 1673, 1677, 1700, 2956, 2999, 3126, 3163, 3235, 3236, 3286, 3291, 3514, 3527], "q = (1/2, 0, 1/2)": [62, 68, 73, 105, 108, 112, 114, 125, 134, 144, 154, 157, 162, 172, 182, 194, 195, 208, 212, 237, 239, 249, 257, 257, 261, 322, 330, 392, 421, 433, 454, 484, 485, 532, 543, 571, 580, 618, 626, 626, 630, 642, 644, 703, 722, 725, 739, 744, 757, 786, 802, 830, 835, 888, 898, 918, 958, 963, 967, 1015, 1015, 1030, 1034, 1222, 1235, 1266, 1268, 1311, 1315, 1396, 1407, 1435, 1462, 1504, 1512, 1574, 1590, 1618, 1637, 1646, 1671, 1679, 1698, 2955, 2998, 3128, 3153, 3235, 3236, 3283, 3303, 3511, 3531], "q = (0, 1/2, 0)": [65, 75, 76, 89, 94, 111, 123, 128, 131, 147, 148, 152, 164, 166, 186, 188, 192, 206, 214, 230, 242, 253, 255, 256, 264, 322, 332, 381, 429, 443, 457, 481, 487, 535, 539, 580, 590, 620, 621, 628, 632, 636, 644, 696, 725, 726, 737, 742, 762, 790, 813, 830, 843, 884, 897, 931, 948, 962, 968, 1015, 1020, 1031, 1031, 1218, 1226, 1265, 1270, 1309, 1318, 1391, 1406, 1441, 1451, 1508, 1508, 1579, 1584, 1631, 1646, 1655, 1655, 1674, 1698, 2956, 3012, 3128, 3146, 3235, 3236, 3281, 3309, 3512, 3526]}, "dispersion_cm-1": {"(ζ, 0, 0)": {"ζ = 0": [0, 0, 0, 102, 110, 123, 127, 136, 138, 142, 146, 155, 157, 167, 178, 182, 200, "…", 3236, 3283, 3293, 3512, 3544], "ζ = 1/4*": [30, 45, 57, 92, 107, 112, 116, 128, 137, 142, 155, 157, 166, 171, 178, "…", 3236, 3282, 3295, 3512, 3542], "ζ = 1/2": [53, 68, 81, 82, 89, 101, 112, 133, 133, 141, 149, 164, 171, 173, 181, "…", 3236, 3281, 3296, 3511, 3540]}, "(0, ζ, 0)": {"ζ = 0": [0, 0, 0, 102, 108, 123, 125, 136, 136, 142, 149, 154, 157, 167, 178, 186, 198, "…", 3236, 3283, 3312, 3512, 3526], "ζ = 1/4*": [38, 41, 61, 97, 104, 119, 122, 126, 136, 144, 149, 154, 163, 172, 178, "…", 3236, 3282, 3310, 3512, 3526], "ζ = 1/2": [65, 75, 76, 89, 94, 111, 123, 128, 131, 147, 148, 152, 164, 166, 185, "…", 3236, 3281, 3309, 3512, 3526]}, "(0, 0, ζ)": {"ζ = 0": [0, 0, 0, 102, 110, 123, 125, 136, 139, 142, 146, 157, 158, 167, 178, 184, 195, "…", 3236, 3283, 3299, 3512, 3543], "ζ = 1/4*": [31, 42, 65, 84, 110, 116, 117, 127, 140, 143, 150, 157, 166, 176, 180, "…", 3236, 3284, 3299, 3513, 3541], "ζ = 1/2": [57, 59, 72, 74, 97, 111, 124, 133, 137, 149, 152, 163, 166, 171, 175, "…", 3236, 3285, 3298, 3513, 3539]}}, "density_of_states": {"bin_width_cm-1": 200, "percent_of_modes": [18, 12, 10, 14, 10, 4, 8, 8, 6, 0, 0, 0, 0, 0, 1, 3, 4, 2]}, "mean_frequency_cm-1": 996, "mean_frequency_by_element_cm-1": {"Ni": 180, "C": 915, "O": 473, "N": 771, "H": 1691, "S": 269}, "debye_temperature_of_the_mean_frequency_K": 1910, "widest_gap_cm-1": 1251, "branch_groups": [{"branches": 25, "range_cm-1": [0, 275], "kinetic_energy_percent": {"O": 36, "C": 18, "N": 17, "S": 15, "Ni": 11}}, {"branches": 2, "range_cm-1": [309, 337], "kinetic_energy_percent": {"O": 40, "S": 29, "N": 14, "C": 11}}, {"branches": 1, "range_cm-1": [381, 395], "kinetic_energy_percent": {"O": 81}}, {"branches": 3, "range_cm-1": [419, 459], "kinetic_energy_percent": {"O": 54, "S": 24}}, {"branches": 4, "range_cm-1": [471, 560], "kinetic_energy_percent": {"O": 28, "C": 28, "N": 22, "H": 13}}, {"branches": 2, "range_cm-1": [571, 592], "kinetic_energy_percent": {"H": 78}}, {"branches": 6, "range_cm-1": [615, 650], "kinetic_energy_percent": {"C": 48, "O": 30, "N": 10}}, {"branches": 1, "range_cm-1": [693, 703], "kinetic_energy_percent": {"H": 63, "C": 27}}, {"branches": 4, "range_cm-1": [716, 745], "kinetic_energy_percent": {"C": 61, "H": 24}}, {"branches": 1, "range_cm-1": [756, 772], "kinetic_energy_percent": {"H": 87}}, {"branches": 1, "range_cm-1": [780, 794], "kinetic_energy_percent": {"H": 91}}, {"branches": 3, "range_cm-1": [802, 846], "kinetic_energy_percent": {"H": 70, "C": 26}}, {"branches": 3, "range_cm-1": [878, 931], "kinetic_energy_percent": {"H": 91}}, {"branches": 3, "range_cm-1": [948, 970], "kinetic_energy_percent": {"H": 34, "C": 32, "N": 25}}, {"branches": 4, "range_cm-1": [1013, 1037], "kinetic_energy_percent": {"N": 49, "H": 21, "C": 21}}, {"branches": 2, "range_cm-1": [1214, 1240], "kinetic_energy_percent": {"C": 45, "H": 34, "N": 20}}, {"branches": 2, "range_cm-1": [1264, 1271], "kinetic_energy_percent": {"H": 47, "C": 36, "N": 13}}, {"branches": 2, "range_cm-1": [1308, 1326], "kinetic_energy_percent": {"C": 61, "O": 24}}, {"branches": 2, "range_cm-1": [1383, 1426], "kinetic_energy_percent": {"C": 80}}, {"branches": 2, "range_cm-1": [1433, 1462], "kinetic_energy_percent": {"C": 46, "H": 24, "N": 20}}, {"branches": 2, "range_cm-1": [1500, 1519], "kinetic_energy_percent": {"C": 46, "H": 41, "N": 12}}, {"branches": 2, "range_cm-1": [1569, 1592], "kinetic_energy_percent": {"C": 63, "O": 14, "H": 13, "N": 10}}, {"branches": 6, "range_cm-1": [1613, 1703], "kinetic_energy_percent": {"H": 57, "C": 29}}, {"branches": 1, "range_cm-1": [2954, 2957], "kinetic_energy_percent": {"H": 91}}, {"branches": 1, "range_cm-1": [2991, 3046], "kinetic_energy_percent": {"H": 92}}, {"branches": 1, "range_cm-1": [3126, 3130], "kinetic_energy_percent": {"H": 92}}, {"branches": 1, "range_cm-1": [3143, 3191], "kinetic_energy_percent": {"H": 92}}, {"branches": 2, "range_cm-1": [3235, 3236], "kinetic_energy_percent": {"H": 92}}, {"branches": 2, "range_cm-1": [3280, 3319], "kinetic_energy_percent": {"H": 94}}, {"branches": 1, "range_cm-1": [3510, 3515], "kinetic_energy_percent": {"H": 94}}, {"branches": 1, "range_cm-1": [3525, 3553], "kinetic_energy_percent": {"H": 93}}], "zero_point_energy_meV_per_atom": 185.2, "vibrational_free_energy_meV_per_atom": {"50 K": 185, "100 K": 184, "200 K": 179, "298 K": 169, "600 K": 118, "1000 K": 11}, "vibrational_entropy_J_per_K_mol_atoms": {"50 K": 0.9, "100 K": 3.1, "200 K": 7.4, "298 K": 11.2, "600 K": 20.9, "1000 K": 30.4}, "isochoric_heat_capacity_J_per_K_mol_atoms": {"50 K": 1.9, "100 K": 4.5, "200 K": 8.1, "298 K": 11.0, "600 K": 16.8, "1000 K": 20.3}, "isochoric_specific_heat_at_298_K_J_per_g_K": 0.898, "mean_on_site_force_constant_N_per_m": {"Ni": 158, "C": 800, "O": 455, "N": 806, "H": 241, "S": 221}, "rms_displacement_along_one_axis_at_298_K_Å": {"Ni": 0.115, "C": 0.115, "O": 0.139, "N": 0.123, "H": 0.172, "S": 0.126}, "rms_displacement_along_one_axis_at_0_K_Å": {"Ni": 0.048, "C": 0.058, "O": 0.069, "N": 0.062, "H": 0.131, "S": 0.057}, "rms_displacement_by_axis_at_298_K_Å": {"Ni": {"a": 0.121, "b": 0.117, "c": 0.092}, "C": {"a": 0.116, "b": 0.113, "c": 0.093}, "O": {"a": 0.141, "b": 0.137, "c": 0.112}, "N": {"a": 0.119, "b": 0.12, "c": 0.096}, "H": {"a": 0.177, "b": 0.176, "c": 0.145}, "S": {"a": 0.122, "b": 0.137, "c": 0.092}}}, "ground_state": {"method": "r²SCAN+rVV10", "program": "dft", "energy_above_hull_meV_per_atom": 128, "magnetic_order": "ferromagnetic", "kind_of_order_is_decided_in_this_method": false}, "notes_on_the_results": {"notes": ["Those differ slightly, which adds to the error of any difference between the runs, and can by itself fail a check.", "The zone's boundary is listed only where a wave doubles the cell. The softest mode there has 41% of its kinetic energy on O, 24% on Ni, 12% on C and 11% on S. O moves furthest.", "The forces are those of its calculated ferromagnetic order at 0 K.", "The remaining notes are on the crystal's structure and ground state.", "The magnetic order is undecided, since the lowest states are too close to rank with confidence.", "The gap depends on the order: in r²SCAN+rVV10 and on the same k-points, another state, with opposed spins and no net moment, has a gap that is 0.06 eV wider."]}, "run_times": {"this_property": ["r²SCAN+rVV10 single point, 433 runs (spin-polarised): from 38 s (31 atoms, 128 k-points) to 7.1 min (62 atoms, 64 k-points) on 16 vCPUs, summing to 20 h.", "PBEsol+U single point, 2 runs (31 atoms, 36 k-points, spin-polarised): 13 to 15 s each on 16 vCPUs (Intel Xeon).", "PBEsol+U search for the lowest filling of the orbitals (31 atoms, 12 k-points, spin-polarised, light settings): 25 s on 4 vCPUs (Intel Xeon).", "PBEsol+U single point, 3 runs (31 atoms, 36 k-points, spin-polarised): 34 s to 1.8 min each on 16 vCPUs (Intel Xeon), summing to 3.2 min.", "PBEsol+U relaxation, 2 runs (31 atoms, spin-polarised): 33 s (36 k-points, 11 steps) and 37 s (150 k-points, 2 steps) on 16 vCPUs (Intel Xeon).", "PBEsol+U single point with band energies, 3 runs (31 atoms, 150 k-points, spin-polarised): from 30 s (bands at 24 k-points) to 65 s (bands at 140 k-points) on 16 vCPUs (Intel Xeon), summing to 2.2 min.", "PBEsol+U DFPT permittivity and Born charges with their ground state (31 atoms, 60 k-points, further k-points of its own for the field's response, spin-polarised): 97 s on 16 vCPUs (Intel Xeon).", "phonopy, phonon spectrum and thermal properties from given force constants (31 atoms): 20 s on 4 vCPUs (AMD EPYC).", "phonopy, phonon density of states from given force constants (31 atoms): 9 s on 4 vCPUs (AMD EPYC).", "phonopy, phonon dispersion from given force constants (31 atoms): 2 s on 4 vCPUs (AMD EPYC).", "Together these used 319 vCPU-hours."]}}